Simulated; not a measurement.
{"formula": "CaEu2UO6", "space_group": "P2_1/c", "property": "magnetic ground state among collinear orders", "method": {"name": "r²SCAN", "program": "dft", "known_error": "On compounds of Ce, Yb and the actinides in our tests, it told rightly whether a magnet has a net moment or is an antiferromagnet in 29 of 41, and gave moments to 30 of 43 that have no magnetic order. Its competing phases and elements may have used any of our builds. Put on one zero, their energies agreed within 0.13 meV per atom in nine of ten, but about one magnetic run in fifty ended in another state."}, "notes": ["The moments are spins alone, and a site's is that within a sphere whose radius is about 0.4 of its atom's shortest bond.", "A label such as O1 counts that element's sites, in the structure's order.", "The values with spin–orbit coupling rest on a further run, with no atom moved and the spins started along c. All the others leave it out. A small change in an actinide's spin doesn't show that the coupling matters little.", "The polarisation is averaged over about 0.1 eV.", "r²SCAN can make the volume of a compound of divalent Eu 5% too small. It also binds trivalent Eu too weakly, by about 0.6 eV for each Eu atom beyond its usual error, in our test against measurement.", "A partly filled 5f shell has several states in r²SCAN, and a calculation can end in one that is up to 0.1 eV per atom above the lowest, with another gap and another ranking of the magnetic orders.", "The moments on uranium are the spins alone, without the orbital moment, which opposes the spin and is usually as large or larger. The real moments on uranium, and their order, may be quite different, or they may vanish.", "r²SCAN can give a metal moments that are too large, or that the real one lacks, and can choose the wrong order."], "caution": "Some of these results are doubtful; see the notes after them.", "values": {"magnetic_order": "ferromagnetic", "kind_of_order_is_decided_in_this_method": false, "net_moment_μB_per_formula_unit": 14.0, "magnetisation_T": 1.1, "site_moments_μB": {"Eu": 6.36, "U": 0.82, "O1": -0.05, "O2": -0.05, "O3": -0.05}, "spin_polarisation_at_fermi_level_percent": 100, "whole_band_gap_of_the_insulating_spin_eV": 4.04, "with_spin_orbit": {"sizes_of_spin_moments_μB": {"Eu": 6.34, "U": 0.75}, "net_spin_moment_μB_per_formula_unit": 13.9}, "without_it_on_the_same_k_points": {"sizes_of_spin_moments_μB": {"Eu": 6.36, "U": 0.82}, "net_spin_moment_μB_per_formula_unit": 14.0}, "list_of_orders": [{"order": "parallel spins", "energy_meV_per_magnetic_atom": 0}, {"order": "spins opposed in all of the U–U pairs at 5.83 Å, all at 5.93 Å and none of the Eu–Eu pairs at 4.07 Å", "energy_meV_per_magnetic_atom": 3.0}, {"order": "spins opposed in all of the U–U pairs at 5.83 Å, none at 5.93 Å and all of the Eu–Eu pairs at 4.07 Å", "energy_meV_per_magnetic_atom": 3.2}, {"order": "Eu opposed to U", "energy_meV_per_magnetic_atom": 10.6}]}, "structure": {"cell": {"a": 5.827, "b": 6.054, "c": 10.207, "beta": 124.17}, "sites": [["Ca", "2a", 0, 0, 0], ["Eu", "4e", 0.2282, 0.0543, 0.7448], ["U", "2d", 0.5, 0, 0.5], ["O", "4e", 0.1442, 0.182, 0.4418], ["O", "4e", 0.2396, 0.7098, 0.4224], ["O", "4e", 0.3919, 0.0624, 0.2626]], "relaxed_in": "r²SCAN", "starting_structure": "a guess, made by putting other elements into another crystal's structure, and relaxing or resizing it with learned potentials"}, "ground_state": {"method": "r²SCAN", "program": "dft", "energy_above_hull_meV_per_atom": 6}, "notes_on_the_results": {"notes": ["By their coarse meshes of k-points, the list's energies can be several meV off.", "Its Eu has a moment of about 6 μB, which marks it as trivalent, or nearly so. The real trivalent ion has no moment in its ground state, since its orbital moment, which is left out here, cancels its spin. r²SCAN also puts its one empty majority-spin 4f level at or just above the Fermi level, which closes any real gap or makes it far too narrow.", "The magnetic order is undecided, since the lowest states are too close to rank with confidence. One of them has opposed spins and no net moment, and the values are for another.", "This is the lowest state found from 19 collinear starts. The list's distances and energies, per Eu or U atom, are from rougher runs with fewer k-points, on the structure relaxed from parallel spins. With the full k-points, and relaxed only where that promised a gain, the best other state lies 3.0 meV per Eu or U atom higher. The list leaves out further states, from +5.2 up.", "It is a half-metal, with its gap in the minority spin. r²SCAN puts europium's filled 4f states too high, which often closes a gap, and then makes its magnetic order and spin polarisation unreliable. In that functional the crystal's electrons nearly fill whole bands, so the real one may well be a semiconductor. r²SCAN puts the filled 5f levels of uranium too high and the empty ones too low, which can close a gap, and then makes its magnetic order and spin polarisation unreliable. Such salts are usually insulators, so the real crystal may well have a gap."]}}